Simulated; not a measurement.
{"formula": "BaSrMnTe3", "space_group": "Cmcm", "property": "magnetic ordering temperature, exchange couplings and magnons", "method": {"name": "r²SCAN linear response, with a classical Monte Carlo", "program": "The DFT code and UppASD 6.0.2", "known_error": "On insulators it came within a fifth of the measured ordering temperature for 10 of 16 in our first test, but within a quarter for only 3 of 11 in a second, where it gave 0.5 to 5 times the measured one."}, "notes": ["The spins are turned slightly, with all the electrons free to relax, and the energy is mapped on E = −Σ J e·e over pairs of unit vectors, so a positive J favours parallel spins.", "The response is on a k-mesh of 24 points, with 252 empty bands and a smearing of 0.05 eV.", "The Curie–Weiss temperature is much rougher than an ordering temperature, and can have the wrong sign where couplings compete.", "A coupling's neighbours are the number of such pairs that an atom of its first site has, on average.", "With the same couplings, quantum spins S would have mean-field and Curie–Weiss temperatures (S + 1)/S times as large as these classical ones.", "For Cr, Mn, Fe and Ni, r²SCAN's couplings are about 1.1 to 1.7 times too strong (judging by Alaei et al., arXiv:2504.15764). Classical spins order too low, which partly hides that in the temperature.", "The values leave out spin–orbit coupling.", "The remaining notes are on the crystal's structure and ground state.", "Without a U, the gap in r²SCAN+rVV10 of a compound with moments on an open d shell can be several times too narrow.", "With spin–orbit coupling a gap in r²SCAN+rVV10 is usually too narrow, so it needn't be nearer the real one than the gap without.", "r²SCAN+rVV10 can choose the wrong magnetic order, or give one to a crystal that really has none."], "caution": "Some of these results are doubtful; see the notes after them.", "values": {"neel_temperature_K": null, "mean_field_temperature_K": 127, "curie_weiss_temperature_K": -156, "model_keeps_the_order": true, "magnon_bandwidth_meV": 15, "fastest_magnon_speed_km_per_s": 10, "mean_spins_with_what_they_induce_μB": {"Mn": 4.93}, "chief_couplings": [{"pair": "Mn–Mn", "distance_Å": 4.62, "neighbours": 2, "spins": "opposed", "J_meV": -13.4}, {"pair": "Mn–Mn", "distance_Å": 6.24, "neighbours": 2, "spins": "parallel", "J_meV": -1.1}, {"pair": "Mn–Mn", "distance_Å": 7.76, "neighbours": 4, "spins": "opposed", "J_meV": -2.1}, {"pair": "Mn–Mn", "distance_Å": 7.85, "neighbours": 4, "spins": "half opposed", "J_meV": -0.5}]}, "structure": {"cell": {"a": 4.623, "b": 15.006, "c": 12.303}, "sites": [["Ba", "4c", 0, 0.2497, 0.25], ["Sr", "4a", 0, 0, 0], ["Mn", "4c", 0, 0.5342, 0.25], ["Te", "4c", 0, 0.9283, 0.25], ["Te", "8f", 0, 0.3557, 0.5755]], "relaxed_in": "r²SCAN+rVV10", "starting_structure": "a calculated one from the Open Quantum Materials Database"}, "ground_state": {"method": "r²SCAN+rVV10", "program": "dft", "energy_above_hull_meV_per_atom": 28, "magnetic_order": "antiferromagnetic"}, "notes_on_the_results": {"notes": ["In this calculation it is an insulator.", "All of one atom's couplings add up to: Mn +32.9 meV. In such a sum each counts as positive where it favours this order. The model fades them out between 7 and 14 Å, and each sum is of the faded ones, though the chief couplings are given whole. In the model, parallel spins lie 37 meV per spin above this order, with the structure held.", "In the model this order is stable against every small turn, so no spiral, canting or other order lies lower.", "In a classical Monte Carlo (UppASD) it orders at 33 K, against 127 K in mean field. In one direction the order has next to no stiffness, so the Monte Carlo's figure depends much on the shape of the sample that was simulated, and isn't given as a value.", "The magnons are from linear spin-wave theory without anisotropy. The long waves' speed in the slowest direction couldn't be settled.", "The remaining notes are on the crystal's structure and ground state.", "The ground state's band edges weren't searched for again with spin–orbit coupling, so its gap with that may be too wide."]}, "run_times": {"this_property": ["r²SCAN single point (24 atoms, 20 k-points, spin-polarised, light settings): 16 s on 16 vCPUs (AMD EPYC).", "r²SCAN single point with exchange couplings (24 atoms, 24 k-points, spin-polarised): 4.9 min on 16 vCPUs (AMD EPYC).", "UppASD, classical Heisenberg Monte Carlo temperature scan with the model's ground state and spin waves (4 spins and 100 couplings per cell, supercells of some thousands of spins): 46 s on 16 vCPUs (AMD EPYC).", "Together these used 95 vCPU-minutes."]}}